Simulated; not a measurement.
{"series": "Defects between the atoms in ZnO, at a charge of +2, as scatterers of heat", "what_changes": "the guest", "about": "These values are gathered from the members' own records, and the series may have further members that aren't given here. A pair of members is compared in the methods that have both. The methods disagree on it if two put it in opposite orders, each by more than any stated margin, and it's otherwise too close to tell if one is within that margin. Signs are counted likewise. A percentage is null where the mean size is within the margin. Agreement between methods doesn't show that they're right.", "quantities": [{"quantity": "the thermal resistivity that 1e20 defects per cm³ add at 300 K, in m K/kW", "methods_and_checks": ["Each value is from VASP's force constants in that method, our T-matrix for one defect, and phono3py's Boltzmann equation, with our own sum over the three lowest branches. HSE06 and PBEsol take part of their force constants from r²SCAN, so the three aren't independent. Scattering by free carriers is left out, and for dopants that give them the measured added resistivity is typically four times r²SCAN's. For other impurities r²SCAN's is typically off by a factor of 1.6, either way. Both missed our pass mark of 1.5. Defects nearly always lower the conductivity, so the tally of signs says little here."], "members": [{"member": "Mg", "note": "It's rough in r²SCAN and HSE06, for a reason that its own record gives.", "r²SCAN": 19.8, "HSE06": 17.1}, {"member": "Fe", "r²SCAN": 18.9, "HSE06": 18.3, "PBEsol": 17.6}, {"member": "Ni", "r²SCAN": 15.7, "HSE06": 12.7, "PBEsol": 15.3}, {"member": "Cu", "r²SCAN": 37.5}], "agreement": {"all methods": {"on_each_member's_sign": {"agree": 3, "disagree": 0}, "on_each_pair's_order": {"agree": 2, "disagree": 1}}, "HSE06 against r²SCAN": {"on_each_member's_sign": {"agree": 3, "disagree": 0}, "on_each_pair's_order": {"agree": 2, "disagree": 1}, "mean_difference": -2.1, "mean_absolute_difference_as_percent_of_the_mean_size": 11.6, "mean_absolute_difference_in_changes_between_members_as_percent_of_their_mean_size": 58.5}, "PBEsol against r²SCAN": {"on_each_member's_sign": {"agree": 2, "disagree": 0}, "on_each_pair's_order": {"agree": 1, "disagree": 0}, "mean_difference": -0.85, "mean_absolute_difference_as_percent_of_the_mean_size": 4.9, "mean_absolute_difference_in_changes_between_members_as_percent_of_their_mean_size": 28.1}}}, {"quantity": "the fall in the conductivity, as a mean over directions, at 300 K with 1e20 defects per cm³, in per cent", "methods_and_checks": ["Each value is from VASP's force constants in that method, our T-matrix for one defect, and phono3py's Boltzmann equation, with our own sum over the three lowest branches. HSE06 and PBEsol take part of their force constants from r²SCAN, so the three aren't independent. Scattering by free carriers is left out, and for dopants that give them the measured added resistivity is typically four times r²SCAN's. For other impurities r²SCAN's is typically off by a factor of 1.6, either way. Both missed our pass mark of 1.5. Defects nearly always lower the conductivity, so the tally of signs says little here."], "members": [{"member": "Mg", "note": "It's rough in r²SCAN and HSE06, for a reason that its own record gives.", "r²SCAN": 47.4, "HSE06": 46.8}, {"member": "Fe", "r²SCAN": 46.3, "HSE06": 48.6, "PBEsol": 43.6}, {"member": "Ni", "r²SCAN": 41.8, "HSE06": 39.5, "PBEsol": 40.2}, {"member": "Cu", "r²SCAN": 63.1}], "agreement": {"margin": 1.0, "all methods": {"on_each_member's_sign": {"agree": 3, "disagree": 0}, "on_each_pair's_order": {"agree": 2, "disagree": 1}}, "HSE06 against r²SCAN": {"on_each_member's_sign": {"agree": 3, "disagree": 0}, "on_each_pair's_order": {"agree": 2, "disagree": 1}, "mean_difference": -0.2, "mean_absolute_difference_as_percent_of_the_mean_size": 3.8, "mean_absolute_difference_in_changes_between_members_as_percent_of_their_mean_size": 82.1}, "PBEsol against r²SCAN": {"on_each_member's_sign": {"agree": 2, "disagree": 0}, "on_each_pair's_order": {"agree": 1, "disagree": 0}, "mean_difference": -2.15, "mean_absolute_difference_as_percent_of_the_mean_size": 4.9, "mean_absolute_difference_in_changes_between_members_as_percent_of_their_mean_size": 24.4}}}]}